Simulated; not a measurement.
{"material": "amorphous Ge₃₄Se₅₁Te₁₅", "family": "infrared chalcogenide glasses", "design": {"base": "Se", "second": "Te", "second_percent": 15, "third": "Ge", "third_percent": 34, "fourth": null, "fourth_percent": 0}, "nominal_atomic_percent": {"Ge": 34.0, "Se": 51.0, "Te": 15.0}, "method": "One cell of this glass, which learned potentials quenched from the melt and DFT then relaxed. One cell's values scatter about the glass's. The melts were cooled under a load, which was chosen to bring six trial glasses near their measured densities. So fast a quench leaves more disorder than a real glass has, and the composition may really crystallise or unmix. VASP then calculated the cells in r²SCAN+rVV10 at one k-point, without spin. A cell counts as relaxed if no force is over 0.15 eV/Å. A learned potential proposes how the ions follow a strain or a field, and directions in which it slides are pinned. That can leave one cell's modulus a fifth too high. The moduli are Voigt's averages, an upper bound. Neighbours are counted within 0.4 Å of the sum of their covalent radii but not across four-membered rings, and their means are over the atoms. The mean bond length averages each kind of bond's median. The formation energy is from the elements' crystals and molecules, whose runs had their own cutoff and k-meshes, with no correction. The electrons' responses are plain r²SCAN's. The spectrum is of independent electrons on a finer mesh, with the empty bands raised by HSE06's shift. Tauc's line is fitted where α is 100,000 to 400,000 per cm. The index is at 1550 nm, from that spectrum alone. The index leaves out the defects' absorption, below the Tauc gap or under 0.25 eV in r²SCAN. A nearly gapless cell's index can be a fifth from the others'.", "check_against_measurements": {"summary": "Against measurements on chalcogenide films and glasses, this method's mean error, and its root-mean-square error in a change, were: density 3% low and 4% (32 cases, and 1 with no value); Young's modulus 14% low and 20% (32 cases); index 7% high and 11% (18 cases); dielectric constant κ 4% high and 24% (8 cases, and 2 with no value); Tauc gap 22% low and 29% (27 cases). Over amorphous materials of all sorts, they were 1% high and 2% for 50 bond lengths, and 1% high and 13% for 53 coordination numbers. Between like materials the Tauc gap did no better than predicting no change. There were too few cases to judge dielectric constant κ. No formation energy or thermal conductivity was compared.", "properties": {"density": {"bar": "met", "least_change_taken_as_resolved": "10%"}, "Young's modulus": {"bar": "missed, with an error in a change of 20%, against a bar of 13% and 44% for predicting no change", "least_change_taken_as_resolved": "22%"}, "refractive index": {"bar": "missed, with an error in a change of 11%, against a bar of 3.5% and 22% for predicting no change", "least_change_taken_as_resolved": "13%"}, "mean bond length": {"bar": "missed, with an error in a change of 2.7% among films, against a bar of 2% and 22% for predicting no change", "least_change_taken_as_resolved": "4%"}, "mean coordination number": {"bar": "missed, with an error in a change of 13% (15% among films), against a bar of 10% and 69% for predicting no change", "least_change_taken_as_resolved": "17%"}}, "failed": {"Tauc gap, between like materials": "an error in a change of 29%, against a bar of 9% and 24% for predicting no change"}}, "atoms_in_the_cell": {"Ge": 34, "Se": 51, "Te": 15}, "density_g_per_cm3": 4.486, "youngs_modulus_gpa": 17.662, "mean_coordination": 2.7, "mean_bond_length_angstrom": 2.45, "formation_energy_ev_per_atom": -0.146, "static_dielectric_constant": 12.472, "refractive_index": 2.844, "tauc_gap_ev": 0.998, "bulk_modulus_gpa": 14.277, "shear_modulus_gpa": 6.825, "electronic_dielectric_constant": 8.192, "hse06_gap_between_levels_at_gamma_ev": 1.151, "failures": [], "structure_from_the_learned_potential": {"cubic_cell_side_angstrom": 14.459, "positions_angstrom": {"Ge": [[12.484, 11.188, 5.055], [3.732, 0.713, 10.412], [10.359, 2.438, 11.117], [6.374, 3.19, 3.052], [7.3, 0.599, 1.824], [12.405, 8.466, 11.438], [8.822, 8.657, 11.476], [4.272, 12.757, 5.386], [12.282, 1.758, 4.589], [0.871, 5.924, 0.794], [1.803, 6.634, 7.491], [4.283, 4.853, 5.533], [4.319, 14.298, 13.319], [0.93, 12.571, 14.236], [7.148, 7.742, 2.083], [4.42, 3.173, 8.114], [10.567, 5.585, 9.836], [7.416, 9.834, 8.518], [9.594, 13.667, 11.969], [2.645, 13.179, 2.433], [12.319, 11.562, 13.078], [12.884, 7.97, 6.341], [1.446, 3.209, 10.353], [3.953, 9.846, 7.189], [8.073, 0.297, 9.096], [5.426, 12.279, 9.032], [5.857, 7.432, 13.141], [9.74, 9.083, 5.624], [0.5, 9.114, 13.915], [13.25, 4.087, 2.103], [9.831, 13.432, 3.677], [13.379, 4.248, 7.331], [8.305, 10.064, 3.795], [1.04, 10.533, 5.671]], "Se": [[5.114, 7.542, 0.9], [6.147, 4.375, 6.989], [3.611, 13.013, 11.426], [6.693, 2.642, 0.756], [2.772, 3.24, 6.424], [6.331, 0.988, 3.961], [1.905, 10.805, 12.978], [2.333, 0.086, 0.344], [5.264, 0.938, 8.584], [4.583, 11.764, 1.982], [4.491, 4.58, 3.187], [14.387, 5.912, 5.865], [3.091, 10.638, 4.489], [3.631, 4.304, 10.062], [9.288, 10.342, 9.93], [8.69, 9.484, 1.516], [14.202, 12.555, 5.943], [9.674, 0.416, 1.795], [1.523, 8.141, 1.357], [11.137, 4.535, 11.872], [12.928, 10.025, 0.337], [14.446, 7.513, 12.201], [7.704, 12.401, 3.759], [1.102, 4.348, 2.574], [14.14, 4.59, 9.564], [12.761, 10.741, 10.903], [12.808, 2.182, 0.79], [1.6, 1.051, 9.391], [12.142, 1.403, 9.916], [8.349, 2.636, 9.954], [3.42, 7.025, 5.655], [7.362, 13.567, 11.268], [10.594, 8.064, 12.924], [11.36, 11.695, 3.05], [0.711, 11.853, 2.024], [13.891, 9.313, 4.327], [5.282, 9.736, 9.623], [10.008, 11.872, 13.48], [13.511, 13.617, 13.257], [4.568, 1.961, 12.274], [2.663, 14.457, 4.346], [1.398, 9.216, 7.688], [7.089, 9.458, 12.831], [3.246, 12.278, 7.654], [11.082, 10.648, 6.86], [11.088, 7.406, 4.699], [12.943, 5.869, 0.586], [8.189, 4.346, 4.039], [11.708, 3.981, 3.908], [11.913, 7.469, 9.348], [10.132, 1.21, 13.118]], "Te": [[14.055, 1.899, 6.468], [0.66, 2.919, 12.806], [3.596, 7.58, 11.941], [10.753, 4.357, 7.549], [10.846, 13.712, 9.616], [7.208, 11.82, 6.975], [6.142, 8.724, 4.235], [7.466, 5.39, 12.82], [6.168, 13.008, 0.396], [10.397, 0.372, 5.773], [13.39, 0.488, 2.588], [8.801, 5.718, 2.011], [2.497, 5.134, 13.298], [7.952, 6.389, 10.233], [8.188, 7.696, 7.25]]}}, "structure_relaxed_by_dft": {"cubic_cell_side_angstrom": 14.602, "positions_angstrom": {"Ge": [[12.728, 11.231, 5.179], [3.533, 0.628, 10.205], [10.217, 2.5, 11.392], [6.797, 3.372, 3.407], [7.745, 0.709, 2.218], [12.38, 8.592, 11.64], [8.815, 8.833, 11.729], [4.572, 12.55, 5.018], [12.471, 1.755, 4.671], [0.808, 5.915, 0.675], [1.88, 6.62, 7.258], [4.113, 4.84, 5.313], [4.493, 13.75, 12.864], [0.942, 12.586, 14.334], [7.207, 8.006, 2.163], [4.164, 3.246, 8.024], [10.54, 5.693, 10.084], [7.501, 10.105, 8.72], [9.521, 13.8, 12.269], [3.051, 13.119, 2.051], [12.358, 11.678, 13.308], [12.975, 8.038, 6.536], [1.339, 3.272, 10.426], [4.118, 9.898, 7.104], [8.057, 0.288, 9.255], [5.374, 12.544, 8.988], [5.805, 7.634, 13.378], [9.823, 9.286, 5.827], [0.424, 9.175, 13.974], [13.425, 3.986, 2.056], [10.134, 13.464, 3.822], [13.357, 4.439, 7.559], [8.424, 10.265, 3.972], [1.192, 10.518, 5.644]], "Se": [[5.158, 7.754, 1.039], [5.873, 4.527, 6.936], [3.195, 12.963, 10.755], [7.511, 2.872, 1.198], [2.517, 3.364, 6.312], [6.967, 1.216, 4.425], [1.791, 10.837, 12.952], [2.497, 14.403, 0.036], [5.066, 1.049, 8.371], [5.116, 11.924, 1.611], [4.625, 4.234, 3.093], [14.326, 5.948, 5.906], [3.157, 10.44, 4.36], [3.499, 4.348, 10.028], [9.373, 10.483, 10.173], [8.758, 9.764, 1.657], [14.534, 12.53, 6.025], [10.129, 0.414, 2.06], [1.377, 8.15, 1.286], [11.085, 4.599, 12.106], [13.052, 10.11, 0.357], [14.395, 7.543, 12.334], [7.929, 12.606, 3.878], [1.068, 4.515, 2.608], [14.232, 4.815, 9.72], [12.766, 10.873, 11.111], [13.279, 1.892, 0.941], [1.4, 1.203, 9.286], [12.07, 1.446, 10.319], [8.271, 2.648, 10.129], [3.186, 6.992, 5.167], [7.375, 13.563, 11.329], [10.593, 8.178, 13.152], [11.632, 11.733, 3.158], [1.077, 11.753, 1.956], [14.045, 9.29, 4.484], [5.304, 10.089, 9.691], [10.058, 12.025, 13.786], [13.606, 13.688, 13.499], [4.5, 1.503, 12.141], [3.138, 14.373, 4.0], [1.616, 9.252, 7.665], [7.066, 9.659, 13.048], [3.451, 12.354, 7.311], [11.273, 10.823, 6.998], [11.133, 7.549, 4.926], [13.011, 5.713, 0.493], [8.227, 5.015, 4.403], [11.79, 3.868, 3.803], [11.865, 7.574, 9.552], [9.909, 1.254, 13.399]], "Te": [[13.885, 2.024, 6.836], [0.658, 2.744, 12.85], [3.607, 7.662, 12.135], [10.713, 4.483, 7.802], [10.772, 13.931, 9.911], [7.512, 11.99, 7.054], [6.285, 8.865, 4.413], [7.387, 5.574, 13.025], [6.404, 13.79, 0.478], [10.826, 0.156, 5.939], [14.073, 0.599, 2.963], [8.871, 5.996, 2.178], [2.313, 5.197, 13.237], [7.943, 6.59, 10.45], [8.196, 7.929, 7.472]]}}, "run_times": ["melt and quench on a learned NEP in LAMMPS, and an anneal on PET-MAD-S 1.6, 6 runs (100 atoms): 1,192 to 1,267 s each on 4 vCPUs (Intel Xeon).", "r²SCAN+rVV10 relaxation in VASP, 6 runs (100 atoms): 483 to 1,555 s each on 16 vCPUs (AMD EPYC, Intel Xeon).", "r²SCAN response to a field in VASP, 4 runs (100 atoms): 2,566 to 3,490 s each on 16 vCPUs (AMD EPYC, Intel Xeon).", "r²SCAN+rVV10 force constants in VASP, 4 runs (100 atoms): 576 to 711 s each on 16 vCPUs (AMD EPYC, Intel Xeon).", "r²SCAN+rVV10 elastic constants in VASP, 6 runs (100 atoms): 810 to 1,229 s each on 16 vCPUs (AMD EPYC, Intel Xeon).", "HSE06 levels in VASP, 4 runs (100 atoms): 172 to 331 s each on 16 vCPUs (AMD EPYC, Intel Xeon).", "r²SCAN optical spectrum in VASP, 4 runs (100 atoms): 353 to 1,129 s each on 16 vCPUs (AMD EPYC, Intel Xeon)."]}